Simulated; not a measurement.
{"formula": "Rb3PbF7", "space_group": "Cm", "property": "Bader charges", "method": {"name": "r²SCAN, with Bader's analysis of the density", "program": "our DFT code", "known_error": "In our tests on over 100 crystals, our DFT code's and VASP's mean charges of an element differed by 0.01 e in the median, and by about 0.3 e at most, in perchlorates, where our DFT code's match a calculation with all the electrons."}, "notes": ["A Bader charge is not an oxidation state: in a salt it's usually smaller, and in an alloy it also counts how the atoms share the space.", "Our own script averages the atoms' charges, and gives any maximum of the density on a bond between two like atoms of a non-metal or metalloid to those atoms.", "The values leave out spin–orbit coupling.", "The remaining notes are on the crystal's structure and ground state.", "The gap of a halide in r²SCAN is typically 25 to 35% too narrow, by our tests."], "values": {"mean_charges_e": {"Rb": 0.92, "Pb": 2.49, "F": -0.75}, "mean_basin_volumes_Å3": {"Rb": 26.6, "Pb": 12.5, "F": 16.7}}, "structure": {"cell": {"a": 9.235, "b": 8.693, "c": 6.968, "beta": 128.7}, "sites": [["Rb", "2a", 0, 0, 0], ["Rb", "4b", 0.0085, 0.2655, 0.5662], ["Pb", "2a", 0.5482, 0, 0.1146], ["F", "2a", 0.3752, 0, 0.2162], ["F", "2a", 0.7024, 0, 0.9857], ["F", "2a", 0.8165, 0, 0.4863], ["F", "4b", 0.1134, 0.27, 0.2582], ["F", "4b", 0.3647, 0.1511, 0.8127]], "relaxed_in": "r²SCAN", "starting_structure": "a calculated one from the Alexandria database"}, "ground_state": {"method": "r²SCAN", "program": "our DFT code", "energy_above_hull_meV_per_atom": 15, "magnetic_order": "none"}, "notes_on_the_results": {"notes": ["The basins leave out 4% of the cell, where the density is under 0.001 electrons per bohr³."]}, "run_times": {"this_property": ["Our DFT code, r²SCAN single point with Bader charges (11 atoms, 180 k-points): 46 s on 4 vCPUs (Intel Xeon)."]}}